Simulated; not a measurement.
{"formula": "CsRb3Np2Te6", "space_group": "C2/m", "property": "relaxed structure and formation energy", "method": {"name": "r²SCAN+rVV10", "program": "dft", "known_error": "On compounds of Pa to Cm in our tests, with or without rVV10, it missed over 50 measured formation enthalpies by 0.07 to 0.08 eV per atom and 147 volumes by 2.2% on average."}, "notes": ["A learned potential took the relaxation's first steps, and DFT finished it. No distortion of lower symmetry was looked for, except any that an order of spins or orbitals brings, so the crystal may be unstable against one.", "The values with spin–orbit coupling rest on a further run, with no atom moved and the spins started along c. All the others leave it out. With Pa to Cm we haven't tested the coupling's effect on the formation energy against measurement, and it can differ much between functionals and between programs.", "The hull is built from a list of measured and predicted phases of these elements, in the same method. Most of those were relaxed by a learned potential and then loosely by DFT, which in a few left the potential's cell as it was.", "In our tests the cohesive energies of Th to Cm missed by up to 1 eV per atom.", "A label such as Rb1 counts that element's sites, in the structure's order.", "The formation energy is relative to bcc Cs, bcc Rb, α-Np and trigonal Te.", "Our list of phases has no other structure of this formula, so none was compared.", "A partly filled 5f shell has several states in r²SCAN, and a calculation can end in one that is up to 0.1 eV per atom above the lowest, with another gap and another ranking of the magnetic orders. In our tests, r²SCAN's volumes for metals with moments on uranium, plutonium or americium ran from 6% too small to 15% too large.", "The moments on neptunium are the spins alone, without the orbital moment, which opposes the spin and is usually as large or larger. The real moments on neptunium, and their order, may be quite different, and in many such metals they vanish.", "Neptunium has no stable isotope, so this crystal is radioactive.", "r²SCAN+rVV10 can give a metal moments that are too large, or that the real one lacks, and can choose the wrong order."], "caution": "Some of these results are doubtful; see the notes after them.", "structure": {"cell": {"a": 21.613, "b": 4.652, "c": 10.306, "beta": 105.91}, "sites": [["Cs", "2a", 0, 0, 0], ["Rb", "2c", 0, 0, 0.5], ["Rb", "4i", 0.3469, 0, 0.1616], ["Np", "4i", 0.3261, 0, 0.6582], ["Te", "4i", 0.1797, 0, 0.1439], ["Te", "4i", 0.1771, 0, 0.5544], ["Te", "4i", 0.467, 0, 0.7194]], "relaxed_in": "r²SCAN+rVV10", "before_relaxation": {"source": "a calculated one from the Alexandria database", "space_group": "C2/m", "cell": {"a": 21.823, "b": 4.68, "c": 10.433, "beta": 105.04}, "sites": [["Cs", "2a", 0, 0, 0], ["Rb", "2c", 0, 0, 0.5], ["Rb", "4i", 0.3452, 0, 0.1623], ["Np", "4i", 0.3264, 0, 0.6565], ["Te", "4i", 0.1783, 0, 0.1495], ["Te", "4i", 0.179, 0, 0.5497], ["Te", "4i", 0.4653, 0, 0.7202]]}}, "values": {"formation_energy_eV_per_atom": -1.218, "energy_above_hull_meV_per_atom": 93, "cohesive_energy_eV_per_atom": 3.56, "band_gap_eV": 0.0, "states_at_fermi_level_per_eV_per_atom": 0.19, "unenhanced_sommerfeld_coefficient_mJ_per_K2_per_mol_of_atoms": 0.46, "density_g_per_cm3": 5.43, "volume_Å3_per_atom": 41.52, "magnetic_order": "antiferromagnetic", "kind_of_order_is_decided_in_this_method": false, "net_moment_μB_per_formula_unit": 0.0, "formation_energy_with_spin_orbit_eV_per_atom": -1.204, "band_gap_with_spin_orbit_eV": 0.0, "states_at_fermi_level_with_spin_orbit_per_eV_per_atom": 0.21, "dimensions_of_bonding": 3, "is_polar": false, "nearest_neighbours_Å": {"Np–Te": 2.94, "Rb–Te": 3.45, "Cs–Te": 3.63}, "neighbours": {"Cs": "6 Te (4 at 3.63 and 2 at 3.76 Å) [CsTe₆ octahedron, angles 74 to 106°]", "Rb1": "6 Te (4 at 3.45 and 2 at 3.71 Å)", "Rb2": "6 Te at 3.57 to 3.88 Å [RbTe₆ octahedron, angles 72 to 104°]", "Np": "6 Te at 2.94 to 3.18 Å [NpTe₆ octahedron, angles 85 to 96°]", "Te1": "2 Np at 3.12 Å (96° apart), 3 Rb (1 at 3.57 and 2 at 3.83 Å) and 1 Cs at 3.76 Å", "Te2": "3 Np (1 at 3.10 and 2 at 3.18 Å) and 3 Rb (1 at 3.71 and 2 at 3.88 Å)", "Te3": "1 Np at 2.94 Å, 3 Rb (2 at 3.45 and 1 at 3.87 Å) and 2 Cs at 3.63 Å"}, "lowest_mixture_of_other_formulas": [{"formula": "RbNpTe2", "space_group": "R-3m", "share_of_atoms": 0.667, "formation_energy_eV_per_atom": -1.432, "structure_is_from": "Alexandria"}, {"formula": "Cs2Te2", "space_group": "Pbam", "share_of_atoms": 0.167, "formation_energy_eV_per_atom": -1.103, "structure_is_from": "the Materials Project"}, {"formula": "Rb2Te2", "space_group": "Pbam", "share_of_atoms": 0.167, "formation_energy_eV_per_atom": -1.033, "structure_is_from": "the Materials Project"}], "energy_above_that_mixture_meV_per_atom": 93}, "notes_on_the_results": {"notes": ["The states at the Fermi level are averaged over about 0.1 eV. Its bands overlap so little that this average may be what gives it most of them, so they and the Sommerfeld coefficient are only rough.", "Through its 6 Te, Np shares edges with 4 Np. That count leaves out Cs and Rb.", "The magnetic order is undecided, since the lowest states are too close to rank with confidence.", "Any gap is under 0.05 eV, as the valence and conduction bands touch or nearly do. They are at most 0.02 eV apart. DFT can miss strong correlation in the 5f bands of neptunium, so the real states at the Fermi level may be quite different.", "With spin–orbit coupling any gap is at most 0.04 eV.", "Its bands, in r²SCAN+rVV10, touch or overlap only slightly, and that functional can close a real gap."]}, "run_times": {"relaxation_and_ground_state": ["The learned potential PET-OMat, first guess at the structure, which DFT may not use (12 atoms): 11 s on 4 vCPUs (AMD EPYC).", "r²SCAN+rVV10 single point (12 atoms, 24 k-points, spin-polarised): 3.5 min on 4 vCPUs (Intel Xeon).", "r²SCAN+rVV10 single point, 11 runs (spin-polarised, light settings): from 70 s to 4.2 min (both of those: 24 atoms, 40 k-points) on 16 vCPUs, summing to 27 min.", "r²SCAN+rVV10 relaxation, 5 runs (spin-polarised): from 6.5 min (12 atoms, 192 k-points, 2 steps) to 17 min (24 atoms, 96 k-points, 2 steps) on 16 vCPUs (Intel Xeon), summing to 56 min.", "r²SCAN+rVV10 single point with band energies, 3 runs (24 atoms, 96 k-points, spin-polarised): from 5.2 min (bands at 31 k-points) to 10 min (bands at 99 k-points) on 16 vCPUs (Intel Xeon), summing to 24 min.", "r²SCAN+rVV10 single point with density of states (24 atoms, 40 k-points, 320-point k-mesh for the density of states, spin-polarised): 5.3 min on 16 vCPUs (Intel Xeon).", "r²SCAN+rVV10+SOC single point with density of states (24 atoms, 40 k-points, 320-point k-mesh for the density of states): 2.2 h on 16 vCPUs (Intel Xeon).", "r²SCAN+rVV10+SOC single point with band energies (24 atoms, 40 k-points, bands at 13 k-points): 2.0 h on 16 vCPUs (Intel Xeon).", "Together these used 98 vCPU-hours."]}}